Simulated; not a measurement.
{"material": "amorphous Al₀.₉Zn₀.₁O₁.₄₅ on 4H-SiC", "family": "amorphous insulators on GaN and silicon carbide", "design": {"channel": "4H-SiC", "host": "Al", "guest": "Zn", "share": 0.1, "nitrogen": 0}, "what": "one periodic stack of amorphous Al₀.₉Zn₀.₁O₁.₄₅ and 4H-SiC(0001), with two interfaces", "formula": "Al44Zn5C120H24O83Si120", "method": "Quenched from the melt with the learned potential PET-MAD, and partly relaxed in r²SCAN with the channel's inner planes held. The barriers use this stack's line-up, HSE06 edges for the channel, and dielectric-dependent PBE0 edges for the vibrating glass. The channel is two mirrored halves, whose backs are capped with hydrogen and face each other across a gap.", "check_against_measurements": {"summary": "Barriers for holes were compared with 18 photoemission values from three groups, mostly of simple oxides on GaN. A change of insulator within one group's values was 0.63 eV off, against 1.03 eV for predicting no change, but among the metal oxides alone it was hardly better than predicting no change. Barriers for electrons failed the same check (1.6 eV off, no better than no change), and oxynitrides, the interface's own dipole and the other properties are unchecked.", "properties": {"barrier for holes": {"bar": "missed, with an error in a change of 0.63 eV, where 0.5 was allowed and predicting no change gives 1.03", "least_change_taken_as_resolved": "0.65 eV"}}, "failed": {"barrier for electrons": "an error in a change of 1.63 eV, against a bar of 0.50 and 1.60 for predicting no change"}}, "known_limit": "Against 12 measured cases on GaN and SiC, ten of this method's conduction edges were within about 0.8 eV, as often high as low. MgO's was about 3 eV too low, and that of an oxide of Al and Ti 1.5 eV too high. So a change in the barrier for electrons between insulators was no better than predicting none.", "caveats": ["By our own rule, a cell is partly crystallised if its cations' strongest Bragg peak is over half a perfect crystal's. Glassy ones have 0.15 to 0.4 of it, and some lie between.", "The hybrid's gaps of these glasses can miss those of real films by about 2 eV either way. Silica's is 9.9 eV against a measured 8.9 (Afanas'ev and Stesmans, 2000), and MgO's barriers on GaN are 2.3 eV for holes and 0.1 for electrons, against a measured 1.2 and 2.8 (Supardan and colleagues, 2019)."], "against_photoemission": "This very pair wasn't compared. In the check's Al₂O₃ on 4H-SiC, the insulator's conduction edge over the channel's valence edge is 0.82 eV below one group's measured value, and the barrier for holes is 0.71 eV above one group's measured value. This design may miss by another amount.", "quench_ps": 14.1, "partly_crystallised": false, "strongest_bragg_peak_of_the_cations": 0.173, "barriers_ev": {"electrons": 0.025, "holes": 3.659}, "r2scan_gap_at_one_k_point_ev": 2.095, "largest_force_left_ev_angstrom": 0.103, "structure_from_learned_potential": {"lattice_angstrom": [[9.228, 5.328, 0.0], [-9.228, 5.328, 0.0], [0.0, 0.0, 46.536]], "sites_fractional": [["Si", 0.9977, 0.5006, 0.5873], ["Si", 0.1679, 0.8352, 0.5877], ["Si", 0.0007, 0.9995, 0.5888], ["Si", 0.1658, 0.3399, 0.5903], ["Si", 0.33, 0.6707, 0.5906], ["Si", 0.3354, 0.1737, 0.5909], ["Si", 0.4999, 0.5013, 0.5887], ["Si", 0.6606, 0.8293, 0.5887], ["Si", 0.5079, 0.0049, 0.5893], ["Si", 0.6623, 0.3334, 0.5891], ["Si", 0.8359, 0.6723, 0.5912], ["Si", 0.838, 0.167, 0.5873], ["C", 0.1651, 0.6676, 0.5748], ["C", 0.3373, 0.0046, 0.5772], ["C", 0.166, 0.1698, 0.5769], ["C", 0.333, 0.505, 0.5764], ["C", 0.4968, 0.8344, 0.5755], ["C", 0.4991, 0.3342, 0.5745], ["C", 0.6689, 0.6681, 0.5758], ["C", 0.8325, 0.9975, 0.5756], ["C", 0.6712, 0.1707, 0.5755], ["C", 0.8306, 0.5024, 0.5766], ["C", 0.0016, 0.8358, 0.5752], ["C", 0.9995, 0.3354, 0.5744], ["Si", 0.1668, 0.6667, 0.5346], ["Si", 0.3344, 0.0013, 0.5355], ["Si", 0.1669, 0.1675, 0.5356], ["Si", 0.3331, 0.501, 0.5355], ["Si", 0.4988, 0.833, 0.535], ["Si", 0.4996, 0.3332, 0.5348], ["Si", 0.6674, 0.6667, 0.5352], ["Si", 0.8332, 0.9992, 0.5348], ["Si", 0.6673, 0.1675, 0.5348], ["Si", 0.8322, 0.5006, 0.5353], ["Si", 0.9998, 0.8336, 0.5348], ["Si", 0.0001, 0.3337, 0.5344], ["C", 0.1667, 0.5, 0.5214], ["C", 0.3333, 0.8333, 0.5214], ["C", 0.1667, 1.0, 0.5214], ["C", 0.3333, 0.3333, 0.5214], ["C", 0.5, 0.6667, 0.5214], ["C", 0.5, 0.1667, 0.5214], ["C", 0.6667, 0.5, 0.5214], ["C", 0.8333, 0.8333, 0.5214], ["C", 0.6667, 1.0, 0.5214], ["C", 0.8333, 0.3333, 0.5214], ["C", 0.0, 0.6667, 0.5214], ["C", 0.0, 0.1667, 0.5214], ["Si", 0.1667, 0.5, 0.4807], ["Si", 0.3333, 0.8333, 0.4807], ["Si", 0.1667, 1.0, 0.4807], ["Si", 0.3333, 0.3333, 0.4807], ["Si", 0.5, 0.6667, 0.4807], ["Si", 0.5, 0.1667, 0.4807], ["Si", 0.6667, 0.5, 0.4807], ["Si", 0.8333, 0.8333, 0.4807], ["Si", 0.6667, 1.0, 0.4807], ["Si", 0.8333, 0.3333, 0.4807], ["Si", 0.0, 0.6667, 0.4807], ["Si", 0.0, 0.1667, 0.4807], ["C", 0.1667, 0.6667, 0.4671], ["C", 0.3333, 0.0, 0.4671], ["C", 0.1667, 0.1667, 0.4671], ["C", 0.3333, 0.5, 0.4671], ["C", 0.5, 0.8333, 0.4671], ["C", 0.5, 0.3333, 0.4671], ["C", 0.6667, 0.6667, 0.4671], ["C", 0.8333, 0.0, 0.4671], ["C", 0.6667, 0.1667, 0.4671], ["C", 0.8333, 0.5, 0.4671], ["C", 0.0, 0.8333, 0.4671], ["C", 0.0, 0.3333, 0.4671], ["Si", 0.1667, 0.6667, 0.4266], ["Si", 0.3333, 0.0, 0.4266], ["Si", 0.1667, 0.1667, 0.4266], ["Si", 0.3333, 0.5, 0.4266], ["Si", 0.5, 0.8333, 0.4266], ["Si", 0.5, 0.3333, 0.4266], ["Si", 0.6667, 0.6667, 0.4266], ["Si", 0.8333, 0.0, 0.4266], ["Si", 0.6667, 0.1667, 0.4266], ["Si", 0.8333, 0.5, 0.4266], ["Si", 0.0, 0.8333, 0.4266], ["Si", 0.0, 0.3333, 0.4266], ["C", 1.0, 0.5, 0.4132], ["C", 0.1667, 0.8333, 0.4132], ["C", 0.0, 0.0, 0.4132], ["C", 0.1667, 0.3333, 0.4132], ["C", 0.3333, 0.6667, 0.4132], ["C", 0.3333, 0.1667, 0.4132], ["C", 0.5, 0.5, 0.4132], ["C", 0.6667, 0.8333, 0.4132], ["C", 0.5, 1.0, 0.4132], ["C", 0.6667, 0.3333, 0.4132], ["C", 0.8333, 0.6667, 0.4132], ["C", 0.8333, 0.1667, 0.4132], ["Si", 1.0, 0.5, 0.3725], ["Si", 0.1667, 0.8333, 0.3725], ["Si", 0.0, 0.0, 0.3725], ["Si", 0.1667, 0.3333, 0.3725], ["Si", 0.3333, 0.6667, 0.3725], ["Si", 0.3333, 0.1667, 0.3725], ["Si", 0.5, 0.5, 0.3725], ["Si", 0.6667, 0.8333, 0.3725], ["Si", 0.5, 1.0, 0.3725], ["Si", 0.6667, 0.3333, 0.3725], ["Si", 0.8333, 0.6667, 0.3725], ["Si", 0.8333, 0.1667, 0.3725], ["C", 0.1667, 0.6667, 0.3589], ["C", 0.3333, 0.0, 0.3589], ["C", 0.1667, 0.1667, 0.3589], ["C", 0.3333, 0.5, 0.3589], ["C", 0.5, 0.8333, 0.3589], ["C", 0.5, 0.3333, 0.3589], ["C", 0.6667, 0.6667, 0.3589], ["C", 0.8333, 0.0, 0.3589], ["C", 0.6667, 0.1667, 0.3589], ["C", 0.8333, 0.5, 0.3589], ["C", 0.0, 0.8333, 0.3589], ["C", 0.0, 0.3333, 0.3589], ["H", 0.1667, 0.6667, 0.3359], ["H", 0.3333, 0.0, 0.3359], ["H", 0.1667, 0.1667, 0.3359], ["H", 0.3333, 0.5, 0.3359], ["H", 0.5, 0.8333, 0.3359], ["H", 0.5, 0.3333, 0.3359], ["H", 0.6667, 0.6667, 0.3359], ["H", 0.8333, 0.0, 0.3359], ["H", 0.6667, 0.1667, 0.3359], ["H", 0.8333, 0.5, 0.3359], ["H", 0.0, 0.8333, 0.3359], ["H", 0.0, 0.3333, 0.3359], ["Si", 0.0031, 0.5049, 0.0005], ["Si", 0.1656, 0.8361, 0.0012], ["Si", 0.0009, 0.0038, 0.0004], ["Si", 0.1689, 0.3351, 1.0], ["Si", 0.3317, 0.6664, 0.0004], ["Si", 0.3239, 0.1592, 0.9986], ["Si", 0.4993, 0.506, 0.9972], ["Si", 0.6728, 0.8391, 0.9992], ["Si", 0.4988, 0.0012, 0.0002], ["Si", 0.6672, 0.3282, 0.999], ["Si", 0.83, 0.6624, 0.9995], ["Si", 0.8371, 0.1707, 0.0019], ["C", 0.167, 0.6686, 0.0145], ["C", 0.333, 0.0007, 0.0143], ["C", 0.1655, 0.1681, 0.0143], ["C", 0.3357, 0.5016, 0.0133], ["C", 0.5022, 0.834, 0.0123], ["C", 0.4989, 0.3341, 0.0096], ["C", 0.6654, 0.6679, 0.0122], ["C", 0.8344, 0.0017, 0.0143], ["C", 0.6668, 0.1668, 0.0142], ["C", 0.8321, 0.4969, 0.0133], ["C", 0.996, 0.8331, 0.0131], ["C", 0.0041, 0.3391, 0.0136], ["Si", 0.1667, 0.6667, 0.0545], ["Si", 0.3332, 0.0003, 0.0542], ["Si", 0.1665, 0.1667, 0.0542], ["Si", 0.3343, 0.5002, 0.0539], ["Si", 0.5006, 0.8335, 0.0536], ["Si", 0.4997, 0.3337, 0.0528], ["Si", 0.6659, 0.6667, 0.0536], ["Si", 0.8333, 0.9998, 0.0544], ["Si", 0.6664, 0.167, 0.0544], ["Si", 0.8331, 0.4991, 0.054], ["Si", 0.9991, 0.8333, 0.0539], ["Si", 0.0011, 0.3348, 0.0542], ["C", 0.1667, 0.5, 0.0675], ["C", 0.3333, 0.8333, 0.0675], ["C", 0.1667, 1.0, 0.0675], ["C", 0.3333, 0.3333, 0.0675], ["C", 0.5, 0.6667, 0.0675], ["C", 0.5, 0.1667, 0.0675], ["C", 0.6667, 0.5, 0.0675], ["C", 0.8333, 0.8333, 0.0675], ["C", 0.6667, 1.0, 0.0675], ["C", 0.8333, 0.3333, 0.0675], ["C", 0.0, 0.6667, 0.0675], ["C", 0.0, 0.1667, 0.0675], ["Si", 0.1667, 0.5, 0.1082], ["Si", 0.3333, 0.8333, 0.1082], ["Si", 0.1667, 1.0, 0.1082], ["Si", 0.3333, 0.3333, 0.1082], ["Si", 0.5, 0.6667, 0.1082], ["Si", 0.5, 0.1667, 0.1082], ["Si", 0.6667, 0.5, 0.1082], ["Si", 0.8333, 0.8333, 0.1082], ["Si", 0.6667, 1.0, 0.1082], ["Si", 0.8333, 0.3333, 0.1082], ["Si", 0.0, 0.6667, 0.1082], ["Si", 0.0, 0.1667, 0.1082], ["C", 0.1667, 0.6667, 0.1218], ["C", 0.3333, 0.0, 0.1218], ["C", 0.1667, 0.1667, 0.1218], ["C", 0.3333, 0.5, 0.1218], ["C", 0.5, 0.8333, 0.1218], ["C", 0.5, 0.3333, 0.1218], ["C", 0.6667, 0.6667, 0.1218], ["C", 0.8333, 0.0, 0.1218], ["C", 0.6667, 0.1667, 0.1218], ["C", 0.8333, 0.5, 0.1218], ["C", 0.0, 0.8333, 0.1218], ["C", 0.0, 0.3333, 0.1218], ["Si", 0.1667, 0.6667, 0.1623], ["Si", 0.3333, 0.0, 0.1623], ["Si", 0.1667, 0.1667, 0.1623], ["Si", 0.3333, 0.5, 0.1623], ["Si", 0.5, 0.8333, 0.1623], ["Si", 0.5, 0.3333, 0.1623], ["Si", 0.6667, 0.6667, 0.1623], ["Si", 0.8333, 0.0, 0.1623], ["Si", 0.6667, 0.1667, 0.1623], ["Si", 0.8333, 0.5, 0.1623], ["Si", 0.0, 0.8333, 0.1623], ["Si", 0.0, 0.3333, 0.1623], ["C", 1.0, 0.5, 0.1757], ["C", 0.1667, 0.8333, 0.1757], ["C", 0.0, 0.0, 0.1757], ["C", 0.1667, 0.3333, 0.1757], ["C", 0.3333, 0.6667, 0.1757], ["C", 0.3333, 0.1667, 0.1757], ["C", 0.5, 0.5, 0.1757], ["C", 0.6667, 0.8333, 0.1757], ["C", 0.5, 1.0, 0.1757], ["C", 0.6667, 0.3333, 0.1757], ["C", 0.8333, 0.6667, 0.1757], ["C", 0.8333, 0.1667, 0.1757], ["Si", 1.0, 0.5, 0.2164], ["Si", 0.1667, 0.8333, 0.2164], ["Si", 0.0, 0.0, 0.2164], ["Si", 0.1667, 0.3333, 0.2164], ["Si", 0.3333, 0.6667, 0.2164], ["Si", 0.3333, 0.1667, 0.2164], ["Si", 0.5, 0.5, 0.2164], ["Si", 0.6667, 0.8333, 0.2164], ["Si", 0.5, 1.0, 0.2164], ["Si", 0.6667, 0.3333, 0.2164], ["Si", 0.8333, 0.6667, 0.2164], ["Si", 0.8333, 0.1667, 0.2164], ["C", 0.1667, 0.6667, 0.23], ["C", 0.3333, 0.0, 0.23], ["C", 0.1667, 0.1667, 0.23], ["C", 0.3333, 0.5, 0.23], ["C", 0.5, 0.8333, 0.23], ["C", 0.5, 0.3333, 0.23], ["C", 0.6667, 0.6667, 0.23], ["C", 0.8333, 0.0, 0.23], ["C", 0.6667, 0.1667, 0.23], ["C", 0.8333, 0.5, 0.23], ["C", 0.0, 0.8333, 0.23], ["C", 0.0, 0.3333, 0.23], ["H", 0.1667, 0.6667, 0.253], ["H", 0.3333, 0.0, 0.253], ["H", 0.1667, 0.1667, 0.253], ["H", 0.3333, 0.5, 0.253], ["H", 0.5, 0.8333, 0.253], ["H", 0.5, 0.3333, 0.253], ["H", 0.6667, 0.6667, 0.253], ["H", 0.8333, 0.0, 0.253], ["H", 0.6667, 0.1667, 0.253], ["H", 0.8333, 0.5, 0.253], ["H", 0.0, 0.8333, 0.253], ["H", 0.0, 0.3333, 0.253], ["O", 0.2953, 0.5077, 0.9101], ["O", 0.4783, 0.7566, 0.6786], ["O", 0.8698, 0.7646, 0.8128], ["O", 0.1459, 0.1989, 0.8133], ["Al", 0.2759, 0.934, 0.7479], ["O", 0.8076, 0.2913, 0.6642], ["Al", 0.0154, 0.8302, 0.6444], ["O", 0.6142, 0.9363, 0.7247], ["O", 0.3492, 0.2027, 0.8647], ["O", 0.4926, 0.5301, 0.9597], ["Al", 0.5979, 0.2015, 0.7802], ["Zn", 0.9655, 0.0758, 0.7954], ["Al", 0.99, 0.3398, 0.6434], ["O", 0.4999, 0.4909, 0.6228], ["Zn", 0.5324, 0.4616, 0.7735], ["O", 0.0057, 0.5295, 0.9638], ["O", 0.3123, 0.6858, 0.6259], ["O", 0.7543, 0.014, 0.8687], ["Al", 0.1484, 0.0833, 0.938], ["Al", 0.8134, 0.5232, 0.7499], ["O", 0.1689, 0.9688, 0.9116], ["O", 0.5537, 0.4327, 0.8964], ["O", 0.995, 0.9845, 0.6257], ["O", 0.5237, 0.2454, 0.6729], ["O", 0.2898, 0.1325, 0.965], ["O", 0.9605, 0.0655, 0.9162], ["Zn", 0.3895, 0.9392, 0.7984], ["O", 0.751, 0.7031, 0.9126], ["Al", 0.3161, 0.415, 0.9396], ["O", 0.4687, 0.9114, 0.8822], ["Al", 0.0677, 0.0427, 0.7091], ["O", 0.2795, 0.2565, 0.9204], ["Al", 0.4166, 0.6954, 0.7993], ["O", 0.0486, 0.9282, 0.6793], ["O", 0.4876, 0.3731, 0.73], ["Al", 0.2124, 0.7305, 0.8477], ["O", 0.1537, 0.9685, 0.7296], ["O", 0.0772, 0.4743, 0.6739], ["O", 0.7159, 0.5161, 0.8506], ["O", 0.0496, 0.6418, 0.8252], ["O", 0.0717, 0.7143, 0.6698], ["Al", 0.604, 0.1427, 0.9405], ["O", 0.2278, 0.5518, 0.7944], ["O", 0.7602, 0.9595, 0.6671], ["O", 0.0756, 0.2717, 0.8697], ["O", 0.3725, 0.7909, 0.8262], ["O", 0.3137, 0.4861, 0.7068], ["Al", 0.5741, 0.8937, 0.6485], ["O", 0.701, 0.8499, 0.963], ["Al", 0.885, 0.6534, 0.8377], ["Al", 0.7543, 0.5673, 0.8915], ["Al", 0.1967, 0.2066, 0.8502], ["O", 0.5444, 0.0195, 0.6245], ["O", 0.997, 0.0167, 0.965], ["Al", 0.8944, 0.4056, 0.6928], ["O", 0.8841, 0.9441, 0.7219], ["O", 0.6673, 0.3878, 0.7744], ["Al", 0.1178, 0.3525, 0.6962], ["O", 0.97, 0.3427, 0.7201], ["Al", 0.6588, 0.9736, 0.7618], ["O", 0.7496, 0.6536, 0.7594], ["Al", 0.917, 0.3157, 0.7565], ["Al", 0.916, 0.0665, 0.6469], ["Al", 0.3241, 0.9441, 0.9005], ["Al", 0.8197, 0.7543, 0.7273], ["Al", 0.8454, 0.039, 0.946], ["O", 0.5484, 0.6387, 0.7979], ["O", 0.7609, 0.4274, 0.714], ["Al", 0.224, 0.4447, 0.8744], ["O", 0.6612, 0.7104, 0.7074], ["Al", 0.4863, 0.599, 0.6888], ["O", 0.6857, 0.3199, 0.9622], ["Al", 0.9413, 0.0927, 0.8798], ["Al", 0.18, 0.6927, 0.9512], ["Al", 0.631, 0.936, 0.8979], ["Al", 0.3589, 0.6963, 0.9015], ["Al", 0.4195, 0.2534, 0.9001], ["O", 0.156, 0.2255, 0.7178], ["O", 0.8612, 0.1666, 0.6232], ["O", 0.1806, 0.3409, 0.9653], ["O", 0.4307, 0.0781, 0.7633], ["Al", 0.5814, 0.3764, 0.6994], ["O", 0.3103, 0.6562, 0.9656], ["O", 0.6387, 0.3169, 0.6245], ["O", 0.3471, 0.1924, 0.6256], ["O", 0.6418, 0.8231, 0.623], ["Al", 0.1031, 0.6247, 0.7893], ["O", 0.3229, 0.4191, 0.8463], ["Al", 0.7367, 0.7503, 0.7911], ["O", 0.1545, 0.8198, 0.6233], ["O", 0.8464, 0.1724, 0.9677], ["Zn", 0.5799, 0.0179, 0.847], ["O", 0.5479, 0.0142, 0.6745], ["O", 0.0048, 0.4997, 0.6232], ["O", 0.7837, 0.9316, 0.7801], ["O", 0.9354, 0.7195, 0.8727], ["O", 0.4698, 0.1252, 0.9136], ["O", 0.9536, 0.4982, 0.7666], ["O", 0.2382, 0.615, 0.8701], ["O", 0.0191, 0.2716, 0.7779], ["Al", 0.6188, 0.1777, 0.6524], ["Zn", 0.5098, 0.4279, 0.854], ["Al", 0.7234, 0.8997, 0.7017], ["O", 0.2912, 0.8478, 0.7152], ["Al", 0.1464, 0.6537, 0.6425], ["O", 0.5026, 0.0136, 0.9659], ["O", 0.1588, 0.8267, 0.9667], ["O", 0.5655, 0.1134, 0.8142], ["O", 0.539, 0.7615, 0.914], ["O", 0.2014, 0.8027, 0.7757], ["Al", 0.4602, 0.8882, 0.7009], ["Al", 0.0719, 0.8948, 0.879], ["Al", 0.3207, 0.3608, 0.7319], ["O", 0.7344, 0.1691, 0.7639], ["O", 0.9442, 0.6939, 0.7237], ["O", 0.2239, 0.8806, 0.8657], ["O", 0.3255, 0.3883, 0.769], ["O", 0.8309, 0.4819, 0.9115], ["O", 0.144, 0.3489, 0.6244], ["O", 0.2629, 0.7701, 0.9184], ["Al", 0.6327, 0.695, 0.9376], ["O", 0.7048, 0.0663, 0.9244], ["O", 0.0202, 0.2096, 0.6705], ["Al", 0.1043, 0.8135, 0.7019], ["O", 0.8599, 0.6938, 0.626], ["Al", 0.4932, 0.3489, 0.6429], ["O", 0.5323, 0.475, 0.6753], ["Al", 0.8322, 0.4955, 0.9474], ["Al", 0.1926, 0.364, 0.7939], ["O", 0.4941, 0.8478, 0.7765], ["O", 0.8051, 0.6279, 0.9652], ["O", 0.0446, 0.0262, 0.8615]]}, "structure_after_r2scan": {"lattice_angstrom": [[9.228, 5.328, 0.0], [-9.228, 5.328, 0.0], [0.0, 0.0, 46.536]], "sites_fractional": [["Si", 0.9982, 0.4979, 0.5875], ["Si", 0.1678, 0.8345, 0.5872], ["Si", 0.9997, 0.9971, 0.5887], ["Si", 0.1666, 0.3379, 0.5905], ["Si", 0.3332, 0.6707, 0.5901], ["Si", 0.3347, 0.1711, 0.5906], ["Si", 0.501, 0.4989, 0.5889], ["Si", 0.6606, 0.8269, 0.5883], ["Si", 0.5081, 0.0028, 0.5886], ["Si", 0.6623, 0.3302, 0.589], ["Si", 0.8355, 0.6691, 0.591], ["Si", 0.8383, 0.1648, 0.5872], ["C", 0.1657, 0.6661, 0.5752], ["C", 0.3373, 0.0028, 0.5769], ["C", 0.1655, 0.1678, 0.577], ["C", 0.3343, 0.5035, 0.5767], ["C", 0.4979, 0.8333, 0.5749], ["C", 0.4993, 0.3323, 0.5745], ["C", 0.6688, 0.6656, 0.5757], ["C", 0.832, 0.9954, 0.5755], ["C", 0.6718, 0.1689, 0.5753], ["C", 0.8312, 0.4996, 0.5768], ["C", 0.0011, 0.8338, 0.5751], ["C", 0.0002, 0.3337, 0.5745], ["Si", 0.1667, 0.6662, 0.5346], ["Si", 0.3344, 0.001, 0.5353], ["Si", 0.1667, 0.1672, 0.5356], ["Si", 0.3334, 0.5007, 0.5356], ["Si", 0.4989, 0.8327, 0.5347], ["Si", 0.4997, 0.333, 0.5348], ["Si", 0.6674, 0.6662, 0.5352], ["Si", 0.8332, 0.9988, 0.5347], ["Si", 0.6676, 0.1673, 0.5347], ["Si", 0.8322, 0.5, 0.5353], ["Si", 0.9997, 0.8333, 0.5347], ["Si", 0.0001, 0.3334, 0.5344], ["C", 0.1667, 0.5, 0.5214], ["C", 0.3333, 0.8333, 0.5214], ["C", 0.1667, 1.0, 0.5214], ["C", 0.3333, 0.3333, 0.5214], ["C", 0.5, 0.6667, 0.5214], ["C", 0.5, 0.1667, 0.5214], ["C", 0.6667, 0.5, 0.5214], ["C", 0.8333, 0.8333, 0.5214], ["C", 0.6667, 1.0, 0.5214], ["C", 0.8333, 0.3333, 0.5214], ["C", 0.0, 0.6667, 0.5214], ["C", 0.0, 0.1667, 0.5214], ["Si", 0.1667, 0.5, 0.4807], ["Si", 0.3333, 0.8333, 0.4807], ["Si", 0.1667, 1.0, 0.4807], ["Si", 0.3333, 0.3333, 0.4807], ["Si", 0.5, 0.6667, 0.4807], ["Si", 0.5, 0.1667, 0.4807], ["Si", 0.6667, 0.5, 0.4807], ["Si", 0.8333, 0.8333, 0.4807], ["Si", 0.6667, 1.0, 0.4807], ["Si", 0.8333, 0.3333, 0.4807], ["Si", 0.0, 0.6667, 0.4807], ["Si", 0.0, 0.1667, 0.4807], ["C", 0.1667, 0.6667, 0.4671], ["C", 0.3333, 0.0, 0.4671], ["C", 0.1667, 0.1667, 0.4671], ["C", 0.3333, 0.5, 0.4671], ["C", 0.5, 0.8333, 0.4671], ["C", 0.5, 0.3333, 0.4671], ["C", 0.6667, 0.6667, 0.4671], ["C", 0.8333, 0.0, 0.4671], ["C", 0.6667, 0.1667, 0.4671], ["C", 0.8333, 0.5, 0.4671], ["C", 0.0, 0.8333, 0.4671], ["C", 0.0, 0.3333, 0.4671], ["Si", 0.1667, 0.6667, 0.4266], ["Si", 0.3333, 0.0, 0.4266], ["Si", 0.1667, 0.1667, 0.4266], ["Si", 0.3333, 0.5, 0.4266], ["Si", 0.5, 0.8333, 0.4266], ["Si", 0.5, 0.3333, 0.4266], ["Si", 0.6667, 0.6667, 0.4266], ["Si", 0.8333, 0.0, 0.4266], ["Si", 0.6667, 0.1667, 0.4266], ["Si", 0.8333, 0.5, 0.4266], ["Si", 0.0, 0.8333, 0.4266], ["Si", 0.0, 0.3333, 0.4266], ["C", 1.0, 0.5, 0.4132], ["C", 0.1667, 0.8333, 0.4132], ["C", 0.0, 0.0, 0.4132], ["C", 0.1667, 0.3333, 0.4132], ["C", 0.3333, 0.6667, 0.4132], ["C", 0.3333, 0.1667, 0.4132], ["C", 0.5, 0.5, 0.4132], ["C", 0.6667, 0.8333, 0.4132], ["C", 0.5, 1.0, 0.4132], ["C", 0.6667, 0.3333, 0.4132], ["C", 0.8333, 0.6667, 0.4132], ["C", 0.8333, 0.1667, 0.4132], ["Si", 1.0, 0.5, 0.3725], ["Si", 0.1667, 0.8333, 0.3725], ["Si", 0.0, 0.0, 0.3725], ["Si", 0.1667, 0.3333, 0.3725], ["Si", 0.3333, 0.6667, 0.3725], ["Si", 0.3333, 0.1667, 0.3725], ["Si", 0.5, 0.5, 0.3725], ["Si", 0.6667, 0.8333, 0.3725], ["Si", 0.5, 1.0, 0.3725], ["Si", 0.6667, 0.3333, 0.3725], ["Si", 0.8333, 0.6667, 0.3725], ["Si", 0.8333, 0.1667, 0.3725], ["C", 0.1667, 0.6667, 0.3589], ["C", 0.3333, 0.0, 0.3589], ["C", 0.1667, 0.1667, 0.3589], ["C", 0.3333, 0.5, 0.3589], ["C", 0.5, 0.8333, 0.3589], ["C", 0.5, 0.3333, 0.3589], ["C", 0.6667, 0.6667, 0.3589], ["C", 0.8333, 0.0, 0.3589], ["C", 0.6667, 0.1667, 0.3589], ["C", 0.8333, 0.5, 0.3589], ["C", 0.0, 0.8333, 0.3589], ["C", 0.0, 0.3333, 0.3589], ["H", 0.1667, 0.6667, 0.3359], ["H", 0.3333, 0.0, 0.3359], ["H", 0.1667, 0.1667, 0.3359], ["H", 0.3333, 0.5, 0.3359], ["H", 0.5, 0.8333, 0.3359], ["H", 0.5, 0.3333, 0.3359], ["H", 0.6667, 0.6667, 0.3359], ["H", 0.8333, 0.0, 0.3359], ["H", 0.6667, 0.1667, 0.3359], ["H", 0.8333, 0.5, 0.3359], ["H", 0.0, 0.8333, 0.3359], ["H", 0.0, 0.3333, 0.3359], ["Si", 0.0022, 0.5032, 0.0006], ["Si", 0.1651, 0.835, 0.0011], ["Si", 0.0008, 0.0022, 0.0006], ["Si", 0.168, 0.3333, 0.9999], ["Si", 0.3313, 0.665, 0.0004], ["Si", 0.3238, 0.158, 0.9987], ["Si", 0.4984, 0.5034, 0.9976], ["Si", 0.6719, 0.8368, 0.9993], ["Si", 0.4982, 0.9997, 0.0002], ["Si", 0.6662, 0.3265, 0.9991], ["Si", 0.8288, 0.6611, 0.9994], ["Si", 0.8358, 0.1686, 0.0017], ["C", 0.1665, 0.6675, 0.0144], ["C", 0.3326, 0.9994, 0.0142], ["C", 0.1653, 0.1669, 0.0143], ["C", 0.3348, 0.5002, 0.0133], ["C", 0.5015, 0.8325, 0.0122], ["C", 0.4983, 0.3324, 0.0096], ["C", 0.6647, 0.6662, 0.0122], ["C", 0.8339, 0.0002, 0.0141], ["C", 0.6663, 0.1654, 0.0141], ["C", 0.8314, 0.496, 0.0131], ["C", 0.9955, 0.8315, 0.013], ["C", 0.0028, 0.3371, 0.0133], ["Si", 0.1666, 0.6666, 0.0544], ["Si", 0.3331, 0.9999, 0.0542], ["Si", 0.1663, 0.1665, 0.0542], ["Si", 0.334, 0.4999, 0.0539], ["Si", 0.5005, 0.8331, 0.0536], ["Si", 0.4995, 0.3332, 0.0528], ["Si", 0.6657, 0.6665, 0.0536], ["Si", 0.8332, 0.9996, 0.0543], ["Si", 0.6664, 0.1667, 0.0543], ["Si", 0.8329, 0.4988, 0.054], ["Si", 0.9988, 0.833, 0.0538], ["Si", 0.0009, 0.3345, 0.0541], ["C", 0.1667, 0.5, 0.0675], ["C", 0.3333, 0.8333, 0.0675], ["C", 0.1667, 1.0, 0.0675], ["C", 0.3333, 0.3333, 0.0675], ["C", 0.5, 0.6667, 0.0675], ["C", 0.5, 0.1667, 0.0675], ["C", 0.6667, 0.5, 0.0675], ["C", 0.8333, 0.8333, 0.0675], ["C", 0.6667, 1.0, 0.0675], ["C", 0.8333, 0.3333, 0.0675], ["C", 0.0, 0.6667, 0.0675], ["C", 0.0, 0.1667, 0.0675], ["Si", 0.1667, 0.5, 0.1082], ["Si", 0.3333, 0.8333, 0.1082], ["Si", 0.1667, 1.0, 0.1082], ["Si", 0.3333, 0.3333, 0.1082], ["Si", 0.5, 0.6667, 0.1082], ["Si", 0.5, 0.1667, 0.1082], ["Si", 0.6667, 0.5, 0.1082], ["Si", 0.8333, 0.8333, 0.1082], ["Si", 0.6667, 1.0, 0.1082], ["Si", 0.8333, 0.3333, 0.1082], ["Si", 0.0, 0.6667, 0.1082], ["Si", 0.0, 0.1667, 0.1082], ["C", 0.1667, 0.6667, 0.1218], ["C", 0.3333, 0.0, 0.1218], ["C", 0.1667, 0.1667, 0.1218], ["C", 0.3333, 0.5, 0.1218], ["C", 0.5, 0.8333, 0.1218], ["C", 0.5, 0.3333, 0.1218], ["C", 0.6667, 0.6667, 0.1218], ["C", 0.8333, 0.0, 0.1218], ["C", 0.6667, 0.1667, 0.1218], ["C", 0.8333, 0.5, 0.1218], ["C", 0.0, 0.8333, 0.1218], ["C", 0.0, 0.3333, 0.1218], ["Si", 0.1667, 0.6667, 0.1623], ["Si", 0.3333, 0.0, 0.1623], ["Si", 0.1667, 0.1667, 0.1623], ["Si", 0.3333, 0.5, 0.1623], ["Si", 0.5, 0.8333, 0.1623], ["Si", 0.5, 0.3333, 0.1623], ["Si", 0.6667, 0.6667, 0.1623], ["Si", 0.8333, 0.0, 0.1623], ["Si", 0.6667, 0.1667, 0.1623], ["Si", 0.8333, 0.5, 0.1623], ["Si", 0.0, 0.8333, 0.1623], ["Si", 0.0, 0.3333, 0.1623], ["C", 1.0, 0.5, 0.1757], ["C", 0.1667, 0.8333, 0.1757], ["C", 0.0, 0.0, 0.1757], ["C", 0.1667, 0.3333, 0.1757], ["C", 0.3333, 0.6667, 0.1757], ["C", 0.3333, 0.1667, 0.1757], ["C", 0.5, 0.5, 0.1757], ["C", 0.6667, 0.8333, 0.1757], ["C", 0.5, 1.0, 0.1757], ["C", 0.6667, 0.3333, 0.1757], ["C", 0.8333, 0.6667, 0.1757], ["C", 0.8333, 0.1667, 0.1757], ["Si", 1.0, 0.5, 0.2164], ["Si", 0.1667, 0.8333, 0.2164], ["Si", 0.0, 0.0, 0.2164], ["Si", 0.1667, 0.3333, 0.2164], ["Si", 0.3333, 0.6667, 0.2164], ["Si", 0.3333, 0.1667, 0.2164], ["Si", 0.5, 0.5, 0.2164], ["Si", 0.6667, 0.8333, 0.2164], ["Si", 0.5, 1.0, 0.2164], ["Si", 0.6667, 0.3333, 0.2164], ["Si", 0.8333, 0.6667, 0.2164], ["Si", 0.8333, 0.1667, 0.2164], ["C", 0.1667, 0.6667, 0.23], ["C", 0.3333, 0.0, 0.23], ["C", 0.1667, 0.1667, 0.23], ["C", 0.3333, 0.5, 0.23], ["C", 0.5, 0.8333, 0.23], ["C", 0.5, 0.3333, 0.23], ["C", 0.6667, 0.6667, 0.23], ["C", 0.8333, 0.0, 0.23], ["C", 0.6667, 0.1667, 0.23], ["C", 0.8333, 0.5, 0.23], ["C", 0.0, 0.8333, 0.23], ["C", 0.0, 0.3333, 0.23], ["H", 0.1667, 0.6667, 0.253], ["H", 0.3333, 0.0, 0.253], ["H", 0.1667, 0.1667, 0.253], ["H", 0.3333, 0.5, 0.253], ["H", 0.5, 0.8333, 0.253], ["H", 0.5, 0.3333, 0.253], ["H", 0.6667, 0.6667, 0.253], ["H", 0.8333, 0.0, 0.253], ["H", 0.6667, 0.1667, 0.253], ["H", 0.8333, 0.5, 0.253], ["H", 0.0, 0.8333, 0.253], ["H", 0.0, 0.3333, 0.253], ["O", 0.2938, 0.4987, 0.9105], ["O", 0.4748, 0.7379, 0.6792], ["O", 0.8741, 0.7553, 0.8123], ["O", 0.1482, 0.1853, 0.8135], ["Al", 0.2694, 0.9166, 0.748], ["O", 0.7988, 0.2704, 0.6643], ["Al", 0.0123, 0.8236, 0.6441], ["O", 0.6079, 0.9194, 0.7244], ["O", 0.3524, 0.1971, 0.8648], ["O", 0.492, 0.5249, 0.9597], ["Al", 0.5927, 0.1845, 0.7801], ["Zn", 0.9645, 0.0611, 0.7962], ["Al", 0.9927, 0.3331, 0.6437], ["O", 0.5025, 0.4853, 0.6231], ["Zn", 0.5308, 0.4471, 0.7728], ["O", 0.0047, 0.5284, 0.9638], ["O", 0.3231, 0.6946, 0.6259], ["O", 0.7547, 0.0056, 0.8686], ["Al", 0.1497, 0.078, 0.9383], ["Al", 0.8104, 0.5052, 0.7497], ["O", 0.1712, 0.9637, 0.9117], ["O", 0.556, 0.4269, 0.8965], ["O", 0.9897, 0.9769, 0.6255], ["O", 0.5185, 0.2292, 0.6722], ["O", 0.2907, 0.1315, 0.9651], ["O", 0.9604, 0.06, 0.9163], ["Zn", 0.3886, 0.9215, 0.7979], ["O", 0.7504, 0.7002, 0.9117], ["Al", 0.3158, 0.4074, 0.94], ["O", 0.4716, 0.9082, 0.8821], ["Al", 0.0589, 0.0231, 0.709], ["O", 0.2797, 0.2505, 0.9202], ["Al", 0.4164, 0.68, 0.8001], ["O", 0.0411, 0.9106, 0.6792], ["O", 0.4826, 0.3532, 0.7295], ["Al", 0.2138, 0.7227, 0.848], ["O", 0.1458, 0.9485, 0.7294], ["O", 0.0647, 0.45, 0.6761], ["O", 0.7171, 0.5102, 0.8507], ["O", 0.0508, 0.6306, 0.8255], ["O", 0.0784, 0.7061, 0.6692], ["Al", 0.6076, 0.1388, 0.9408], ["O", 0.2266, 0.5369, 0.7946], ["O", 0.7498, 0.947, 0.6671], ["O", 0.0769, 0.264, 0.8693], ["O", 0.3714, 0.7771, 0.8264], ["O", 0.3074, 0.4634, 0.7066], ["Al", 0.5562, 0.8725, 0.6474], ["O", 0.7017, 0.8457, 0.963], ["Al", 0.8879, 0.6453, 0.8378], ["Al", 0.7553, 0.5631, 0.8915], ["Al", 0.1984, 0.1989, 0.8505], ["O", 0.5448, 0.013, 0.6237], ["O", 0.9973, 0.0137, 0.965], ["Al", 0.8847, 0.3765, 0.6938], ["O", 0.875, 0.923, 0.7211], ["O", 0.6633, 0.3709, 0.7742], ["Al", 0.1096, 0.3305, 0.6969], ["O", 0.9589, 0.3134, 0.7212], ["Al", 0.6568, 0.9559, 0.7616], ["O", 0.7463, 0.6362, 0.7594], ["Al", 0.9112, 0.2964, 0.7576], ["Al", 0.9051, 0.0532, 0.6468], ["Al", 0.3277, 0.9395, 0.9005], ["Al", 0.8129, 0.7346, 0.7269], ["Al", 0.846, 0.0344, 0.9462], ["O", 0.5492, 0.6244, 0.7988], ["O", 0.7547, 0.4046, 0.7145], ["Al", 0.2244, 0.4371, 0.8747], ["O", 0.6525, 0.6901, 0.708], ["Al", 0.4802, 0.5786, 0.689], ["O", 0.6861, 0.3176, 0.9621], ["Al", 0.9417, 0.0862, 0.8799], ["Al", 0.1793, 0.691, 0.9515], ["Al", 0.6316, 0.9278, 0.898], ["Al", 0.3571, 0.6863, 0.9027], ["Al", 0.4213, 0.2478, 0.9003], ["O", 0.1479, 0.2046, 0.7186], ["O", 0.8649, 0.1633, 0.6229], ["O", 0.1796, 0.3371, 0.9652], ["O", 0.4248, 0.0601, 0.7635], ["Al", 0.5773, 0.3572, 0.6991], ["O", 0.3094, 0.6547, 0.9656], ["O", 0.637, 0.3087, 0.6243], ["O", 0.3446, 0.1867, 0.6253], ["O", 0.6385, 0.8155, 0.6225], ["Al", 0.1014, 0.6085, 0.7896], ["O", 0.3238, 0.4115, 0.8465], ["Al", 0.7366, 0.7356, 0.7912], ["O", 0.1544, 0.8201, 0.6229], ["O", 0.8433, 0.1678, 0.9673], ["Zn", 0.5801, 0.0107, 0.8473], ["O", 0.528, 0.99, 0.6734], ["O", 0.0102, 0.4972, 0.6237], ["O", 0.7841, 0.9175, 0.7801], ["O", 0.9375, 0.7126, 0.8727], ["O", 0.4727, 0.1208, 0.9137], ["O", 0.9502, 0.4806, 0.7672], ["O", 0.2409, 0.6085, 0.8707], ["O", 0.0153, 0.2558, 0.7792], ["Al", 0.6121, 0.1613, 0.6519], ["Zn", 0.5108, 0.4208, 0.8542], ["Al", 0.7124, 0.8778, 0.7009], ["O", 0.2853, 0.829, 0.7157], ["Al", 0.1523, 0.6596, 0.6404], ["O", 0.5025, 0.011, 0.9659], ["O", 0.158, 0.8252, 0.9666], ["O", 0.5605, 0.0987, 0.8143], ["O", 0.5381, 0.7536, 0.9141], ["O", 0.1979, 0.7852, 0.7756], ["Al", 0.4524, 0.8686, 0.701], ["Al", 0.0736, 0.8877, 0.8793], ["Al", 0.3154, 0.3395, 0.7319], ["O", 0.7287, 0.1501, 0.7642], ["O", 0.9374, 0.6739, 0.7233], ["O", 0.2249, 0.8735, 0.8657], ["O", 0.3236, 0.3733, 0.7688], ["O", 0.8325, 0.4798, 0.9118], ["O", 0.1483, 0.3495, 0.6247], ["O", 0.2625, 0.7644, 0.9184], ["Al", 0.6359, 0.6894, 0.9381], ["O", 0.7041, 0.0592, 0.9242], ["O", 0.0179, 0.1924, 0.6703], ["Al", 0.0993, 0.7953, 0.7019], ["O", 0.8595, 0.6867, 0.6258], ["Al", 0.4932, 0.3392, 0.6425], ["O", 0.5316, 0.4597, 0.6753], ["Al", 0.8313, 0.4935, 0.9477], ["Al", 0.1914, 0.3491, 0.794], ["O", 0.494, 0.8299, 0.7767], ["O", 0.8013, 0.6257, 0.9649], ["O", 0.0456, 0.0187, 0.8619]]}, "definitions": "The barrier for holes is the channel's valence edge less the insulator's, and that for electrons is the insulator's conduction edge less the channel's. By our own rule, the glass's valence edge passes over one filled level for every 20 anions, which in oxides usually puts it 0.2 to 0.7 eV under the highest, and with nitrogen can put it further. Its conduction edge passes over up to as many empty levels that are spread over fewer than ten atoms.", "run_times": ["r²SCAN and HSE06 on the channel's crystal (8 atoms): 8 s on 16 vCPUs (Intel Xeon).", "melt, quench and vibrations of the glass with PET-MAD, 6 runs (125 atoms): 2,875 to 2,987 s each on 4 vCPUs (AMD EPYC).", "r²SCAN relaxation of the glass in the DFT code, 6 runs (125 atoms): 141 to 419 s each on 16 vCPUs (AMD EPYC, Intel Xeon).", "levels of the glass in the DFT code, once with HSE06 and twice with dielectric-dependent PBE0, 6 runs (125 atoms): 167 to 326 s each on 16 vCPUs (AMD EPYC, Intel Xeon).", "melt and quench of the insulator on the channel with PET-MAD, 10 runs (300 atoms): 976 to 2,185 s each on 16 vCPUs (AMD EPYC).", "r²SCAN relaxation of the stack in the DFT code, 10 runs (396 atoms): 149 to 284 s each on 16 vCPUs (AMD EPYC, Intel Xeon)."]}